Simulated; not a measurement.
{"formula": "BaLaAgTe2S", "space_group": "Cmcm", "property": "Seebeck coefficient against doping and temperature", "of": {"carriers": "electrons"}, "method": {"name": "Boltzmann equation at a constant relaxation time, on HSE06's bands with spin–orbit coupling, as our own script fitted them to its levels and r²SCAN's", "program": "The DFT code and BoltzTraP2 26.3.1", "known_error": "In our only tests with gaps over 1 eV in r²SCAN, on three oxides and TiCoSb, whose gaps reach 2.2 eV, it fell short of all 14 measured coefficients, typically by a third. Our checks add no k-points between the lines that a note describes, so a value can occasionally be off by several times what they show, above all where many bands cross near an edge, as in a supercell."}, "notes": ["Each mass is that of one parabolic band with as many electrons and the same conductivity or Seebeck coefficient.", "The values without an axis are for grains of all orientations side by side.", "While one sign of carrier conducts, the coefficient depends on how the relaxation time changes with energy, and not on its length. The second set of values has scattering in proportion to the density of states, which in doped crystals missed measurements by more, nearly always falling short, and sometimes had the wrong sign.", "The highest power factor is sought among the dopings of 10¹⁷ to 10²¹ per cm³ that give the coefficient the carriers' own sign, and leave the Fermi level within 0.5 eV of the gap.", "Doping only moves the Fermi level in the static crystal's bands, which is crude at 10²¹ per cm³. Phonon drag and polarons are left out, and whether the crystal can be so doped or so heated isn't calculated.", "The remaining notes are on the crystal's structure and ground state.", "r²SCAN+rVV10 puts Cu's and Ag's filled d levels too high, so such a compound's gap is typically 0.6 to 1.1 eV too narrow, and can close.", "With spin–orbit coupling a gap in r²SCAN+rVV10 is usually too narrow, so it needn't be nearer the real one than the gap without."], "caution": "Some of these results are doubtful; see the notes after them.", "values": {"net_doping_per_cm3": [1e+18, 1e+19, 1e+20, 1e+21], "seebeck_coefficient_microvolt_per_K": {"300 K": [-412, -220, -73, null], "600 K": [-503, -308, -133, null], "900 K": [-560, -363, -179, null]}, "seebeck_coefficient_with_scattering_by_density_of_states_microvolt_per_K": {"300 K": [-368, -179, -43, null], "600 K": [-452, -258, -88, null], "900 K": [-503, -307, -126, null]}, "seebeck_coefficient_by_axis_microvolt_per_K": {"a": {"300 K": [-414, -222, -75, null], "600 K": [-508, -312, -138, null], "900 K": [-566, -370, -186, null]}, "b": {"300 K": [-411, -219, -71, null], "600 K": [-500, -304, -129, null], "900 K": [-553, -356, -172, null]}, "c": {"300 K": [-410, -218, -69, null], "600 K": [-498, -302, -126, null], "900 K": [-552, -355, -172, null]}}, "conductivity_over_relaxation_time_1e18_per_ohm_m_s": {"300 K": [0.055, 0.55, 5.2, null], "600 K": [0.053, 0.53, 5.0, null], "900 K": [0.051, 0.51, 4.9, null]}, "conductivity_over_relaxation_time_by_axis_1e18_per_ohm_m_s": {"a": {"300 K": [0.083, 0.83, 8.1, null], "600 K": [0.082, 0.82, 8.0, null], "900 K": [0.08, 0.8, 7.8, null]}, "b": {"300 K": [0.048, 0.47, 4.4, null], "600 K": [0.045, 0.45, 4.2, null], "900 K": [0.042, 0.42, 3.9, null]}, "c": {"300 K": [0.035, 0.35, 3.2, null], "600 K": [0.033, 0.33, 3.0, null], "900 K": [0.03, 0.3, 2.8, null]}}, "undoped_seebeck_coefficient_microvolt_per_K": {"900 K": -101}, "undoped_seebeck_coefficient_with_scattering_by_density_of_states_microvolt_per_K": {"900 K": -498}, "undoped_seebeck_coefficient_by_axis_microvolt_per_K": {"a": {"900 K": -71}, "b": {"900 K": 81}, "c": {"900 K": -674}}, "undoped_conductivity_over_relaxation_time_1e18_per_ohm_m_s": {"900 K": 0.00074}, "undoped_conductivity_over_relaxation_time_by_axis_1e18_per_ohm_m_s": {"a": {"900 K": 0.0012}, "b": {"900 K": 0.00072}, "c": {"900 K": 0.00029}}, "undoped_carriers_of_each_sign_per_cm3": {"900 K": 8300000000000000.0}, "fermi_level_above_the_conduction_band_bottom_eV": {"300 K": [-0.06, 0.01, 0.14, null], "600 K": [-0.17, -0.05, 0.12, null], "900 K": [-0.31, -0.13, 0.09, null]}, "conductivity_mass_in_electron_masses": {"300 K": [0.51, 0.51, 0.54, null], "600 K": [0.53, 0.53, 0.56, null], "900 K": [0.56, 0.56, 0.58, null]}, "seebeck_mass_in_electron_masses": {"300 K": [0.53, 0.53, 0.54, null], "600 K": [0.54, 0.54, 0.56, null], "900 K": [0.56, 0.56, 0.58, null]}, "highest_power_factor_over_relaxation_time_1e10_W_per_m_K2_s": {"300 K": 3.2, "600 K": 8.9, "900 K": 17}, "doping_at_that_power_factor_per_cm3": {"300 K": 3e+19, "600 K": 1e+20, "900 K": 2e+20}, "seebeck_coefficient_at_that_power_factor_microvolt_per_K": {"300 K": -131, "600 K": -128, "900 K": -123}, "gap_of_these_bands_eV": 1.43}, "structure": {"cell": {"a": 4.518, "b": 14.862, "c": 11.006}, "sites": [["Ag", "4c", 0, 0.4775, 0.25], ["Ba", "4c", 0, 0.7263, 0.25], ["La", "4a", 0, 0, 0], ["Te", "8f", 0, 0.3527, 0.0604], ["S", "4c", 0, 0.07, 0.25]], "relaxed_in": "r²SCAN+rVV10", "starting_structure": "a calculated one from the Open Quantum Materials Database"}, "ground_state": {"method": "r²SCAN+rVV10", "program": "dft", "energy_above_hull_meV_per_atom": 20, "magnetic_order": "none"}, "notes_on_the_results": {"notes": ["The bands are r²SCAN's, corrected by a fit to HSE06's own levels at 36 k-points. Near the edges the fit misses a point that is left out of it by about 6 meV, on average.", "The bands have a gap of 1.43 eV, against a gap of 1.19 eV in r²SCAN with spin–orbit coupling. HSE06 places f bands only roughly, so these results would be unreliable if the narrow f bands of La lay near a band edge, which this calculation doesn't tell.", "Within 0.3 eV of their bottom, the conduction bands have minima at the zone-boundary point k = (0, 1, 0) (one valley). Here k is in the reciprocal axes of the conventional cell. Valleys with a barrier of under 15 meV between them count as one. Where two bands cross, the interpolation can make the crossing look like a valley.", "The sums count the calculated bands' states within 1.2 eV of the band edges, with BoltzTraP2's limit on the Fermi function's argument (fd._FD_XMAX) set to 60. For the second set, our script finds the mean squared velocity at each energy in bins of 0.005 meV, on up to eight randomly shifted k-meshes.", "BoltzTraP2 interpolated the bands from 368 k-points that symmetry leaves distinct, and misses further points near the edges by about 1 meV. The crystal's lattice planes lie up to 11.0 Å apart, so each k-point near a band edge was put on a line of 12 across the zone, at right angles to those planes. As a check, the sums were repeated with lines of half as many, and with a Fourier series that is smoother from one line to the next, each time with other random shifts. That changes the given tables of Seebeck coefficients and conductivities by 3% or less, with a coefficient's size taken as at least 86 μV/K and at most 500.", "The undoped values hang on the gap, and the coefficient above all on the assumption that electrons and holes have the same relaxation time. At 900 K they hold only for a perfect crystal, since a real one's defects can outnumber so few carriers. At 300 and 600 K so few carriers cross the gap that they aren't given.", "A null Seebeck coefficient at one doping is where the Fermi level would lie over 0.5 eV beyond the gap, which wasn't calculated."]}, "run_times": {"this_property": ["r²SCAN single point, 2 runs (12 atoms): 12 s (24 k-points) and 28 s (120 k-points) on 4 vCPUs (AMD EPYC).", "r²SCAN single point with band energies, 2 runs (12 atoms, 24 k-points): 13 s (bands at 15 k-points) and 21 s (bands at 49 k-points) on 4 vCPUs (AMD EPYC).", "r²SCAN+SOC single point with band energies, 6 runs (12 atoms, 24 k-points): from 13 s (bands at 6 k-points) to 32 s (bands at 76 k-points) on 16 vCPUs (AMD EPYC), summing to 2.1 min.", "Gaussian-process model of a hybrid's correction to the bands, 3 runs: 1 s each on 4 vCPUs (Intel Xeon), summing to 3 s.", "HSE06+SOC single point with band energies, 3 runs (12 atoms, 12 k-points, light settings): from 94 s to 2.7 min (both of those: bands at 9 k-points) on 32 vCPUs (Intel Xeon), summing to 6.7 min.", "r²SCAN+SOC single point with band energies, 3 runs (12 atoms, 24 k-points): from 41 s to 52 s (both of those: bands at 64 k-points) on 16 vCPUs (Intel Xeon), summing to 2.4 min.", "BoltzTraP2, band interpolation and Boltzmann transport, 3 runs (12 atoms, 9 bands): from 7 s (262 irreducible k-points) to 10 s (368 irreducible k-points) on 4 vCPUs (AMD EPYC), summing to 25 s.", "BoltzTraP2, band interpolation and search for valleys (12 atoms, 9 bands, 181 irreducible k-points): 2 s on 4 vCPUs (AMD EPYC).", "Together these used 4.9 vCPU-hours."]}}